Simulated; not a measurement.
{"formula": "Sc3MgGa", "space_group": "Cmcm", "property": "magnetic ground state among collinear orders", "method": {"name": "r²SCAN", "program": "dft", "known_error": "On metals with no moment on V to Ni or in an f shell in our tests, it told rightly whether a magnet has a net moment or is an antiferromagnet in 4 of 7, gave moments to 7 of 18 that have no magnetic order, and made weak magnets' moments several times too large. Its competing phases and elements may have used any of our builds. Put on one zero, their energies agreed within 0.13 meV per atom in nine of ten, but about one magnetic run in fifty ended in another state."}, "notes": ["The moments are spins alone, and a site's is that within a sphere whose radius is about 0.4 of its atom's shortest bond.", "A label such as Sc1 counts that element's sites, in the structure's order.", "r²SCAN can give a metal moments that are too large, or that the real one lacks, and can choose the wrong order."], "caution": "Some of these results are doubtful; see the notes after them.", "values": {"magnetic_order": "ferrimagnetic", "kind_of_order_is_decided_in_this_method": true, "net_moment_μB_per_formula_unit": 0.83, "magnetisation_T": 0.091, "site_moments_μB": {"Sc1": 0.37, "Sc2": -0.24, "Sc3": 0.36}, "spin_polarisation_at_fermi_level_percent": -8, "list_of_orders": [{"order": "the ground state's order (spins opposed in none of the Sc1–Sc1 pairs at 3.20 Å, all of the Sc2–Sc3 pairs at 3.60 Å, none of the Sc1–Sc1 pairs at 4.77 Å, none of the Sc3–Sc3 pairs at 4.77 Å and none of the Sc1–Sc3 pairs at 7.22 Å)", "energy_meV_per_magnetic_atom": 0}, {"order": "parallel spins", "energy_meV_per_magnetic_atom": 5.2}, {"order": "spins opposed in none of the Sc1–Sc1 pairs at 3.20 Å, none at 4.77 Å, none of the Sc3–Sc3 pairs at 4.77 Å and all of the Sc1–Sc3 pairs at 7.22 Å (0.4 μB on only 2/3 of the Sc)", "energy_meV_per_magnetic_atom": 6.8}]}, "structure": {"cell": {"a": 4.771, "b": 18.788, "c": 4.77}, "sites": [["Sc", "4c", 0, 0.0569, 0.25], ["Sc", "4c", 0, 0.2498, 0.25], ["Sc", "4c", 0, 0.4414, 0.25], ["Mg", "4c", 0, 0.8461, 0.25], ["Ga", "4c", 0, 0.6573, 0.25]], "relaxed_in": "r²SCAN", "starting_structure": "a calculated one from the Alexandria database"}, "ground_state": {"method": "r²SCAN", "program": "dft", "energy_above_hull_meV_per_atom": 48}, "notes_on_the_results": {"notes": ["By their coarse meshes of k-points, the list's energies can be several meV off.", "The polarisation is averaged over about 0.1 eV, and is negative since it favours the minority spin.", "Spins are parallel out to 3.37 Å, and opposed in all of the Sc2–Sc3 pairs at 3.60 Å and in all of the Sc1–Sc2 pairs at 3.62 Å.", "This is the lowest state found from 39 collinear starts. The list's distances and energies, per Sc, are from rougher runs with fewer k-points, on the structure relaxed from parallel spins. Some spins of a parallel start turned over by themselves, so there is no relaxed parallel state to compare with. The list leaves out further states, from +11.4 up."]}}